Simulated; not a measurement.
{"formula": "Sr3P6O6N8", "space_group": "P-3", "property": "Seebeck coefficient against doping and temperature", "of": {"carriers": "holes"}, "method": {"name": "Boltzmann equation at a constant relaxation time, on HSE06's bands with spin–orbit coupling, as our own script fitted them to its levels and r²SCAN's", "program": "The DFT code and BoltzTraP2 26.3.1"}, "notes": ["BoltzTraP2 interpolated the bands from 97 k-points that symmetry leaves distinct, and misses further points near the edges by about 1 meV.", "Each mass is that of one parabolic band with as many holes and the same conductivity or Seebeck coefficient.", "While one sign of carrier conducts, the coefficient depends on how the relaxation time changes with energy, and not on its length. The second set of values has scattering in proportion to the density of states, which in doped crystals missed measurements by more, nearly always falling short, and sometimes had the wrong sign.", "The highest power factor is sought among the dopings of 10¹⁷ to 10²¹ per cm³ that give the coefficient the carriers' own sign, and leave the Fermi level within 0.5 eV of the gap.", "Doping only moves the Fermi level in the static crystal's bands, which is crude at 10²¹ per cm³. Phonon drag and polarons are left out, and whether the crystal can be so doped or so heated isn't calculated.", "The remaining notes are on the crystal's structure and ground state.", "The gap in r²SCAN is typically 20 to 30% too narrow, by our tests."], "caution": "Some of these results are doubtful; see the notes after them.", "structure": {"cell": {"a": 7.312, "c": 6.031}, "sites": [["Sr", "1a", 0, 0, 0], ["Sr", "2d", "1/3", "2/3", 0.1158], ["P", "6g", 0.176, 0.3982, 0.6104], ["O", "6g", 0.0739, 0.3641, 0.8387], ["N", "2d", "1/3", "2/3", 0.58], ["N", "6g", 0.0275, 0.3302, 0.3942]], "relaxed_in": "r²SCAN", "starting_structure": "a measured one from the Crystallography Open Database"}, "values": {"net_doping_per_cm3": [1e+18, 1e+19, 1e+20, 1e+21], "seebeck_coefficient_microvolt_per_K": {"300 K": [608, 409, 212, 44], "600 K": [668, 470, 271, 83], "900 K": [701, 503, 304, 109]}, "seebeck_coefficient_with_scattering_by_density_of_states_microvolt_per_K": {"300 K": [594, 396, 202, 36], "600 K": [656, 458, 260, 69], "900 K": [686, 488, 289, 91]}, "seebeck_coefficient_by_axis_microvolt_per_K": {"a": {"300 K": [608, 409, 212, 44], "600 K": [668, 470, 271, 83], "900 K": [701, 503, 304, 109]}, "c": {"300 K": [534, 336, 139, 2], "600 K": [595, 397, 199, 29], "900 K": [638, 440, 243, 82]}}, "conductivity_over_relaxation_time_1e18_per_ohm_m_s": {"300 K": [0.02, 0.2, 2.0, 18], "600 K": [0.019, 0.19, 1.9, 17], "900 K": [0.018, 0.18, 1.7, 16]}, "conductivity_over_relaxation_time_by_axis_1e18_per_ohm_m_s": {"a": {"300 K": [0.03, 0.3, 3.0, 26], "600 K": [0.028, 0.28, 2.8, 25], "900 K": [0.026, 0.26, 2.6, 24]}, "c": {"300 K": [0.00012, 0.0012, 0.0094, 0.024], "600 K": [6.3e-05, 0.00062, 0.0055, 0.022], "900 K": [4.2e-05, 0.00042, 0.0039, 0.021]}}, "fermi_level_below_the_valence_band_top_eV": {"300 K": [-0.13, -0.07, 0.0, 0.15], "600 K": [-0.3, -0.18, -0.05, 0.15], "900 K": [-0.48, -0.3, -0.12, 0.13]}, "conductivity_mass_in_electron_masses": {"300 K": [1.4, 1.4, 1.4, 1.6], "600 K": [1.5, 1.5, 1.5, 1.7], "900 K": [1.6, 1.6, 1.6, 1.8]}, "seebeck_mass_in_electron_masses": {"300 K": [2.4, 2.4, 2.3, 1.5], "600 K": [1.9, 1.9, 1.9, 1.5], "900 K": [1.7, 1.7, 1.6, 1.3]}, "highest_power_factor_over_relaxation_time_1e10_W_per_m_K2_s": {"300 K": 9.4, "600 K": 17, "900 K": 23}, "doping_at_that_power_factor_per_cm3": {"300 K": 2e+20, "600 K": 3e+20, "900 K": 4e+20}, "seebeck_coefficient_at_that_power_factor_microvolt_per_K": {"300 K": 167, "600 K": 174, "900 K": 179}, "gap_of_these_bands_eV": 6.01}, "ground_state": {"method": "r²SCAN", "program": "dft", "energy_above_hull_meV_per_atom": 0, "magnetic_order": "none"}, "notes_on_the_results": {"notes": ["The bands are r²SCAN's, corrected by a fit to HSE06's own levels at 36 k-points. Near the edges the fit misses a point that is left out of it by about 1 meV, on average.", "The bands have a gap of 6.01 eV, against a gap of 5.13 eV in r²SCAN with spin–orbit coupling.", "Within 0.3 eV of their top, the valence bands have maxima at A (one valley). Valleys with a barrier of under 15 meV between them count as one.", "The values without an axis are for grains of all orientations side by side. It can conduct under 5% as well along c as it does at best, so the coefficient there is of little use."], "on_the_method": {"known_error": "In our only tests with gaps over 1 eV in r²SCAN, on three oxides and TiCoSb, whose gaps reach 2.2 eV, it fell short of all 14 measured coefficients, typically by a third."}}, "run_times": {"this_property": ["r²SCAN+SOC single point with band energies, 3 runs (23 atoms, 4×4×4 k-mesh): from 12 s (bands at 6 k-points) to 59 s (bands at 101 k-points) on 16 vCPUs (AMD EPYC), summing to 96 s.", "Gaussian-process model of a hybrid's correction to the bands, 3 runs: 1 to 2 s each on 4 vCPUs (AMD EPYC), summing to 4 s.", "HSE06+SOC single point with band energies, 2 runs (23 atoms, 18 k-points, light settings): 2.5 min (bands at 12 k-points) and 3.9 min (bands at 18 k-points) on 16 vCPUs (AMD EPYC).", "BoltzTraP2, band interpolation and Boltzmann transport (23 atoms, 11 bands, 97 irreducible k-points): 4 s on 4 vCPUs (AMD EPYC).", "BoltzTraP2, band interpolation and search for valleys (23 atoms, 11 bands, 97 irreducible k-points): 3 s on 4 vCPUs (AMD EPYC).", "Together these used 2.1 vCPU-hours."]}}